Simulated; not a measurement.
{"material": "amorphous SiO₂/largely crystalline HfO₂ with an oxide layer of 50% Nd and 50% W", "family": "dipole layers between amorphous silica and largely crystalline hafnia", "design": {"dopant": "W", "codopant": "Nd", "share": 50}, "added_cations_1e14_per_cm2": {"Nd": 3.63, "W": 3.63}, "method": "Learned potentials made this structure. NEP89 quenched the two films, and PET-MAD relaxed them, and then, with every mass set to 25 u, melted the middle of the stack at 5000 K, held it at 3200 K for 4.5 ps, cooled it to 1400 K in 9 ps and then to 100 K, and relaxed it. r²SCAN in our DFT code at 500 eV (PAW, Γ point, dipole correction) then relaxed it for up to 12 steps, towards 0.12 eV/Å. Atoms tagged 0 stayed where the potentials put them, and those tagged 2 moved as one body. The undoped stacks' and crystalline oxides' values were calculated beforehand in our DFT code, with the same PAW files. A threshold shift is the vacuum step of a blank, which is the same stack with a layer of HfO₂, less this stack's. The learned potential is poor for open 4f shells, so it melted La in place of Nd, and only the DFT relaxation tells the two apart. There Nd is trivalent, with its 4f electrons held in the core, so their levels are left out of the gap.", "check_against_measurements": "This method missed its check: for six elements, differences between mean shifts were 0.32 V off, where 0.25 was allowed and predicting no change gives 0.44. That supports a large change's direction, and not its size. The other quantities are unchecked. No measured shift was compared for Nd. No measured shift was compared for W.", "limits": "There is no silicon channel, gate metal or fixed charge, and the layer was put at the interface by hand. The potentials have no explicit long-range electrostatics. PET-MAD's energies favour large dipoles more than r²SCAN's do, so it probably exaggerates differences between layers. The slab's free faces can set its gap. The melt's height is fixed by an assumed volume for each oxide, which the added thickness mostly repeats.", "note": "This is one small glass. Its step scatters from glass to glass by 0.6 to 1.2 V, depending on the layer, so only the mean of many is a prediction. A state's shares are as our DFT code divides it among the atoms, and another division would give other shares.", "caution": "Some of these results are doubtful; see the notes after them.", "zero_of_the_shifts": "The blank only adds HfO₂ to HfO₂, which should shift nothing, yet its vacuum step lies 0.26 ± 0.05 V from that of the stack with no layer, for an unknown cause. So the zero of these shifts is unsure by about that much, and those from the blank were mostly more negative than the measured ones.", "threshold_shift_of_all_cells_V": {"mean": -0.322, "standard_error": 0.081, "cells": 128, "mean_from_the_stack_with_no_layer": -0.058}, "r2SCAN": {"vacuum_step_hafnia_less_silica_eV": -2.204, "slab_gap_eV": 3.41, "highest_filled_state_shares": {"O": 0.95, "Si": 0.03, "Hf": 0.0, "W": 0.0, "Nd": 0.02}, "lowest_empty_state_shares": {"O": 0.38, "Si": 0.01, "Hf": 0.05, "W": 0.54, "Nd": 0.01}, "threshold_shift_V": 0.596, "largest_force_left_eV_per_angstrom": 0.077, "dopants": {"Nd": {"effective_coordination_number": 5.18, "oxygen_bond_angstrom": 2.375, "share_of_its_oxygens_on_Si": 0.35, "share_of_its_oxygens_on_Hf": 0.35}, "W": {"effective_coordination_number": 4.34, "oxygen_bond_angstrom": 1.817, "share_of_its_oxygens_on_Si": 0.17, "share_of_its_oxygens_on_Hf": 0.39}}, "Si_O_Si_bridges": 42, "oxygens_on_one_Si": 12, "O_O_bonds": 0}, "structure_from_the_learned_potentials": {"cell_angstrom": [10.5, 10.5, 30.0], "elements": "O O O Si O Si O Si O O O Si Si O Si O Si O O Si O O O Si Si O O O Si Si O Si O Si O Si O Si O Si O O Si O Si O O O O Si O O O O O O O O O O Si O Si O Si O O O O O Si O Hf Hf O Hf O O O O O O Hf O Hf Hf O Hf O Hf O O O O O Hf Hf Hf O O Hf O Hf O O O O Hf Hf O O O Hf O O O Hf O O Hf O O O Hf O O O O O O Hf O Hf O O O Hf O O Hf O O Hf O O W O O W O Nd W O O O Nd O O O O O O O W Nd Nd O O O O", "tags": "11101001101000111110100100000011100101010110010010110101001111001000111022211212212212111122111211121212112121212212112221222121211121221212122111111111111111111111111111", "positions_angstrom": [[2.633, 5.669, 9.916], [0.906, 6.211, 14.305], [4.562, 0.739, 9.948], [3.048, 6.274, 8.52], [5.744, 5.761, 9.94], [3.704, 4.766, 6.055], [3.866, 1.414, 7.566], [5.07, 1.73, 11.188], [8.637, 8.287, 11.774], [5.513, 8.206, 5.44], [4.869, 8.147, 14.814], [8.765, 9.824, 6.373], [5.03, 0.634, 8.382], [2.208, 0.648, 5.617], [2.25, 9.059, 11.694], [6.031, 0.783, 12.048], [5.652, 7.201, 9.098], [9.056, 10.006, 16.536], [8.323, 1.618, 9.965], [8.962, 6.721, 6.564], [2.991, 4.878, 12.346], [8.94, 5.704, 7.844], [10.147, 10.12, 5.529], [2.206, 5.996, 11.424], [7.987, 1.631, 8.36], [7.657, 6.452, 5.594], [0.04, 3.918, 9.001], [5.44, 9.821, 7.491], [5.764, 9.775, 5.884], [8.961, 4.293, 8.641], [0.662, 9.043, 12.194], [4.445, 6.966, 15.83], [0.811, 1.357, 9.234], [3.611, 1.467, 5.965], [2.461, 5.691, 5.452], [7.259, 3.832, 13.456], [8.666, 0.412, 7.563], [8.828, 1.806, 11.505], [1.766, 6.825, 7.699], [0.934, 10.23, 9.199], [6.324, 6.992, 7.638], [8.028, 4.462, 9.973], [2.638, 3.298, 12.18], [6.371, 1.542, 8.433], [6.106, 6.777, 6.032], [8.019, 2.654, 12.641], [8.414, 3.063, 7.711], [5.112, 5.533, 5.629], [2.136, 9.662, 10.157], [1.471, 6.856, 6.09], [6.21, 8.344, 10.042], [10.079, 9.612, 9.874], [4.819, 0.511, 5.289], [0.616, 5.864, 11.521], [8.879, 8.308, 6.969], [5.741, 3.138, 10.632], [3.632, 4.993, 7.676], [3.628, 3.132, 5.643], [2.749, 7.497, 11.745], [10.179, 2.664, 11.309], [9.729, 9.425, 11.461], [8.207, 4.798, 14.42], [1.202, 9.896, 6.035], [1.726, 8.403, 5.556], [6.532, 4.549, 10.649], [1.096, 9.805, 7.64], [4.09, 7.516, 8.719], [7.354, 10.024, 5.556], [6.848, 4.905, 12.246], [2.054, 3.131, 10.678], [0.643, 2.774, 10.009], [10.402, 6.494, 5.822], [4.118, 9.356, 24.277], [9.375, 9.352, 24.29], [5.265, 0.604, 24.711], [0.432, 9.228, 20.531], [1.317, 4.013, 16.522], [0.339, 2.352, 22.893], [9.568, 5.131, 17.279], [5.591, 5.855, 22.892], [5.261, 4.106, 24.707], [4.702, 5.466, 19.982], [4.114, 5.853, 24.277], [8.121, 2.352, 22.706], [5.099, 0.449, 18.181], [1.456, 0.604, 23.175], [6.525, 2.19, 19.05], [7.954, 5.431, 16.359], [6.764, 4.029, 17.018], [8.374, 6.03, 20.584], [0.342, 9.353, 22.894], [8.116, 5.855, 22.706], [1.349, 0.57, 21.054], [3.663, 9.732, 17.442], [4.37, 3.969, 17.684], [1.451, 7.602, 23.171], [5.98, 4.157, 18.93], [2.453, 2.132, 20.439], [6.744, 7.545, 21.033], [2.825, 0.608, 24.65], [2.548, 8.018, 17.953], [0.018, 7.598, 24.705], [2.762, 5.988, 20.537], [5.261, 7.604, 24.708], [9.942, 5.082, 20.118], [6.967, 0.643, 21.134], [8.079, 0.604, 24.668], [5.5, 7.35, 19.292], [4.116, 2.353, 24.279], [7.12, 5.947, 18.89], [2.864, 5.85, 22.688], [7.387, 9.481, 14.119], [1.452, 4.102, 23.172], [2.87, 9.364, 22.69], [5.055, 5.494, 15.507], [5.596, 9.356, 22.898], [8.046, 2.235, 20.376], [9.368, 2.654, 18.98], [2.821, 4.105, 24.646], [9.373, 2.349, 24.289], [0.336, 5.85, 22.889], [9.244, 7.943, 20.434], [8.076, 7.604, 24.663], [6.706, 4.104, 23.188], [0.018, 4.1, 24.707], [6.098, 3.273, 14.428], [2.868, 2.351, 22.689], [1.44, 2.573, 18.809], [2.822, 7.606, 24.64], [9.276, 0.023, 19.939], [7.702, 9.388, 20.562], [2.007, 4.107, 20.963], [9.37, 5.85, 24.288], [4.824, 7.225, 17.434], [8.075, 4.103, 24.662], [8.125, 9.361, 22.707], [0.456, 4.401, 18.528], [0.022, 0.601, 24.71], [1.428, 7.549, 21.098], [6.71, 0.605, 23.192], [1.236, 9.422, 18.784], [5.595, 2.354, 22.899], [6.706, 7.605, 23.189], [6.339, 10.005, 16.595], [9.529, 7.94, 14.805], [7.678, 9.138, 15.814], [3.363, 9.809, 12.595], [3.995, 1.35, 19.559], [0.758, 7.684, 15.3], [1.637, 9.167, 14.839], [3.712, 10.235, 14.923], [4.91, 3.53, 15.966], [2.815, 7.123, 16.077], [1.863, 5.933, 18.754], [3.407, 3.365, 15.104], [6.041, 9.07, 12.122], [3.89, 2.267, 12.21], [4.975, 1.716, 16.51], [0.616, 7.658, 17.088], [7.463, 7.388, 16.355], [1.572, 2.898, 13.382], [1.939, 1.274, 15.958], [9.142, 0.325, 12.063], [1.264, 2.773, 15.249], [9.458, 6.363, 12.789], [10.473, 0.912, 17.804], [10.086, 2.32, 15.446], [7.203, 4.091, 20.827], [3.603, 7.795, 19.724], [6.192, 9.346, 19.165]]}, "structure_after_r2SCAN": {"cell_angstrom": [10.5, 10.5, 30.0], "elements": "O O O Si O Si O Si O O O Si Si O Si O Si O O Si O O O Si Si O O O Si Si O Si O Si O Si O Si O Si O O Si O Si O O O O Si O O O O O O O O O O Si O Si O Si O O O O O Si O Hf Hf O Hf O O O O O O Hf O Hf Hf O Hf O Hf O O O O O Hf Hf Hf O O Hf O Hf O O O O Hf Hf O O O Hf O O O Hf O O Hf O O O Hf O O O O O O Hf O Hf O O O Hf O O Hf O O Hf O O W O O W O Nd W O O O Nd O O O O O O O W Nd Nd O O O O", "tags": "11101001101000111110100100000011100101010110010010110101001111001000111022211212212212111122111211121212112121212212112221222121211121221212122111111111111111111111111111", "positions_angstrom": [[2.657, 5.648, 9.903], [1.003, 6.353, 13.987], [4.582, 0.733, 9.953], [3.048, 6.274, 8.52], [5.725, 5.718, 9.885], [3.704, 4.766, 6.055], [3.866, 1.414, 7.566], [5.087, 1.709, 11.198], [8.688, 8.256, 11.685], [5.513, 8.206, 5.44], [5.061, 8.223, 14.444], [8.765, 9.824, 6.373], [5.03, 0.634, 8.382], [2.208, 0.648, 5.617], [2.273, 9.044, 11.625], [6.006, 0.77, 12.106], [5.647, 7.186, 9.095], [9.255, 10.028, 16.229], [8.339, 1.6, 9.956], [8.962, 6.721, 6.564], [2.972, 4.882, 12.308], [8.94, 5.704, 7.844], [10.147, 10.12, 5.529], [2.17, 5.989, 11.384], [7.987, 1.631, 8.36], [7.657, 6.452, 5.594], [0.04, 3.918, 9.001], [5.44, 9.821, 7.491], [5.764, 9.775, 5.884], [8.961, 4.293, 8.641], [0.7, 9.045, 12.168], [4.573, 7.035, 15.431], [0.857, 1.367, 9.161], [3.611, 1.467, 5.965], [2.461, 5.691, 5.452], [7.367, 3.878, 13.335], [8.666, 0.412, 7.563], [8.909, 1.786, 11.461], [1.766, 6.825, 7.699], [0.953, 10.246, 9.175], [6.324, 6.992, 7.638], [8.035, 4.442, 9.962], [2.664, 3.308, 12.083], [6.371, 1.542, 8.433], [6.106, 6.777, 6.032], [8.12, 2.684, 12.566], [8.414, 3.063, 7.711], [5.112, 5.533, 5.629], [2.165, 9.668, 10.111], [1.471, 6.856, 6.09], [6.204, 8.299, 10.069], [10.104, 9.641, 9.854], [4.819, 0.511, 5.289], [0.584, 5.83, 11.386], [8.879, 8.308, 6.969], [5.767, 3.123, 10.665], [3.632, 4.993, 7.676], [3.628, 3.132, 5.643], [2.737, 7.482, 11.704], [10.268, 2.615, 11.258], [9.758, 9.422, 11.429], [8.301, 4.848, 14.293], [1.202, 9.896, 6.035], [1.726, 8.403, 5.556], [6.537, 4.542, 10.606], [1.096, 9.805, 7.64], [4.09, 7.516, 8.719], [7.354, 10.024, 5.556], [6.921, 4.969, 12.172], [2.126, 3.129, 10.574], [0.696, 2.771, 9.944], [10.402, 6.494, 5.822], [4.297, 9.353, 23.86], [9.554, 9.348, 23.872], [5.444, 0.6, 24.294], [0.593, 9.227, 20.112], [1.458, 4.202, 16.221], [0.518, 2.348, 22.475], [9.666, 5.14, 17.072], [5.769, 5.852, 22.475], [5.44, 4.102, 24.289], [4.883, 5.496, 19.63], [4.293, 5.849, 23.859], [8.3, 2.348, 22.289], [5.27, 0.481, 17.821], [1.635, 0.6, 22.757], [6.715, 2.169, 18.655], [8.036, 5.515, 16.236], [6.826, 4.035, 16.692], [8.534, 6.027, 20.17], [0.521, 9.349, 22.477], [8.295, 5.851, 22.288], [1.52, 0.562, 20.639], [3.838, 9.765, 17.107], [4.444, 4.001, 17.396], [1.63, 7.598, 22.753], [6.089, 4.118, 18.589], [2.613, 2.143, 20.038], [6.911, 7.541, 20.62], [3.004, 0.604, 24.232], [2.701, 8.01, 17.568], [0.197, 7.594, 24.287], [2.95, 6.008, 20.137], [5.44, 7.6, 24.29], [10.124, 5.088, 19.825], [7.136, 0.63, 20.731], [8.258, 0.6, 24.25], [5.652, 7.368, 18.883], [4.294, 2.349, 23.862], [7.265, 5.92, 18.459], [3.043, 5.846, 22.27], [7.531, 9.486, 13.846], [1.631, 4.098, 22.754], [3.049, 9.36, 22.272], [5.135, 5.538, 15.158], [5.775, 9.352, 22.48], [8.224, 2.221, 19.981], [9.568, 2.66, 18.636], [3.0, 4.101, 24.228], [9.552, 2.345, 23.872], [0.515, 5.847, 22.472], [9.402, 7.93, 20.014], [8.255, 7.6, 24.245], [6.885, 4.1, 22.771], [0.197, 4.096, 24.289], [6.16, 3.272, 14.2], [3.047, 2.347, 22.271], [1.608, 2.564, 18.418], [3.001, 7.602, 24.222], [9.445, 0.028, 19.531], [7.87, 9.385, 20.14], [2.171, 4.115, 20.549], [9.549, 5.846, 23.871], [4.92, 7.263, 17.05], [8.254, 4.099, 24.245], [8.304, 9.357, 22.289], [0.625, 4.394, 18.221], [0.201, 0.597, 24.292], [1.598, 7.566, 20.687], [6.889, 0.601, 22.774], [1.387, 9.424, 18.367], [5.774, 2.35, 22.481], [6.884, 7.601, 22.772], [6.53, 10.148, 16.288], [9.554, 7.95, 14.572], [7.842, 9.196, 15.536], [3.421, 9.785, 12.493], [4.209, 1.441, 19.219], [0.818, 7.791, 15.01], [1.656, 9.37, 14.78], [3.756, 10.349, 14.732], [4.966, 3.582, 15.664], [2.953, 7.257, 15.645], [2.044, 5.946, 18.386], [3.457, 3.436, 14.803], [5.962, 9.053, 12.119], [3.885, 2.252, 12.192], [4.999, 1.75, 16.173], [0.736, 7.547, 16.772], [7.563, 7.489, 16.171], [1.536, 2.879, 13.226], [2.121, 1.383, 15.809], [9.214, 0.323, 12.057], [1.367, 2.841, 15.085], [9.446, 6.377, 12.655], [10.645, 0.904, 17.456], [10.218, 2.329, 15.452], [7.365, 4.083, 20.436], [3.778, 7.816, 19.342], [6.349, 9.343, 18.78]]}, "notes_on_the_results": {"known_limit": "Where our DFT code holds a lanthanide's 4f shell in the core, it uses pslibrary's PAW files with an added f projector. That projector was set by agreement with VASP, so a repeat in VASP isn't wholly independent. "}, "run_times": ["melt and quench of 2 cells with the learned potential PET-MAD, 64 runs (170 atoms): 2,180 to 5,684 s each on 4 vCPUs (AMD EPYC, Intel Xeon).", "r²SCAN relaxation in our DFT code, 128 runs (170 atoms): 143 to 1,262 s each on 16 vCPUs (AMD EPYC, Intel Xeon).", "HSE06 single point in our DFT code, 4 runs (170 atoms): 430 to 771 s each on 16 vCPUs (AMD EPYC, Intel Xeon)."]}